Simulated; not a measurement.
{"formula": "Ca3Rh2In2", "space_group": "Pbcm", "property": "Bader charges", "method": {"name": "r²SCAN, with Bader's analysis of the density", "program": "our DFT code", "known_error": "In our tests on over 100 crystals, our DFT code's and VASP's mean charges of an element differed by 0.01 e in the median, and by about 0.3 e at most, in perchlorates, where our DFT code's match a calculation with all the electrons."}, "notes": ["Sites are numbered by element in the order of the structure's list, and are given only where an element's atoms differ by 0.05 e or more.", "A Bader charge is not an oxidation state: in a salt it's usually smaller, and in an alloy it also counts how the atoms share the space.", "Our own script averages the atoms' charges, and gives any maximum of the density on a bond between two like atoms of a non-metal or metalloid to those atoms.", "Electrons between the atoms, as in an electride, count as an atom's unless the density has a maximum there."], "values": {"mean_charges_e": {"Ca": 1.34, "Rh": -1.47, "In": -0.53}, "charges_of_unlike_sites_e": {"In1": -0.12, "In2": -0.94}, "mean_basin_volumes_Å3": {"Ca": 15.3, "Rh": 30.6, "In": 31.9}}, "structure": {"cell": {"a": 5.898, "b": 8.106, "c": 14.313}, "sites": [["Ca", "4d", 0.1183, 0.2401, 0.25], ["Ca", "8e", 0.3488, 0.5999, 0.0919], ["Rh", "8e", 0.1453, 0.5353, 0.5923], ["In", "4c", 0.125, 0.25, 0], ["In", "4d", 0.3679, 0.8974, 0.25]], "relaxed_in": "r²SCAN", "starting_structure": "a calculated one from the Alexandria database"}, "ground_state": {"method": "r²SCAN", "program": "our DFT code", "energy_above_hull_meV_per_atom": 0, "magnetic_order": "none"}, "run_times": {"this_property": ["Our DFT code, r²SCAN single point with Bader charges (28 atoms, 140 k-points): 57 s on 16 vCPUs (Intel Xeon)."]}}